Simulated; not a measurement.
{"formula": "Pb3HgO3", "space_group": "R-3", "property": "orbital make-up of the electronic states", "method": {"name": "r²SCAN+rVV10, with Löwdin's projections of the states", "program": "our DFT code", "known_error": "In our tests on 61 crystals, our DFT code and VASP agreed within 0.05 eV on a centre and 1 point on a share nine times in ten, but another choice of orbitals often changes a share by 10 to 60% of itself, and typically moves a centre by 0.1 eV, or by 0.3 for an early metal's d and 0.7 for a metal's p."}, "notes": ["Our DFT code projects the states on free atoms' orbitals, made orthogonal by Löwdin's method, and our own script averages over energy, so counts and shares are approximate.", "A shell's centre is the mean energy of the middle 80% of its filled states, over all its element's atoms, and its marks are the means around their 10% and 90% points. Its count includes its share of the bonds, so a formally empty shell has one too.", "What a shell has below the lowest energy that is counted, as in the 2s bands of N, O and F, is left out, so its count can be short.", "Energies are from the valence-band top, and states are counted down to −12 eV, or −17 for Pb 6s and Hg 5d. A shell may have gaps between its marks, so its centre is a mean and needn't be a level. Weight in a distant band can pull a mark far out, and the centre too.", "The shares of the highest filled and the lowest empty state are means over any states that are degenerate with them. Those within 0.3 eV can differ, since a flatter band nearby can outweigh that state.", "The rest of the states lies in shells that aren't named, such as most elements' outer s, or in no orbital, as between the atoms. Most metals' empty p shells aren't projected on, so their neighbours' counts and shares take in part of that weight.", "These states are calculated without spin–orbit coupling, which would split Hg 5d and Pb 6p.", "The remaining notes are on the crystal's structure and ground state.", "The gap in r²SCAN+rVV10 is typically 20 to 30% too narrow, by our tests.", "With spin–orbit coupling a gap in r²SCAN+rVV10 is usually too narrow, so it needn't be nearer the real one than the gap without."], "caution": "The crystal's structure or ground state is in some doubt; see the notes after the results.", "structure": {"cell": {"a": 6.992, "c": 23.428}, "sites": [["Pb", "18f", 0.0125, 0.3557, 0.0601], ["Hg", "6c", 0, 0, 0.1661], ["O", "18f", 0.0268, 0.7358, 0.7008]], "relaxed_in": "r²SCAN+rVV10", "starting_structure": "a calculated one from the Alexandria database"}, "values": {"filled_shells": {"Pb 6s": {"electrons_per_atom": 1.7, "centre_eV": -6.0, "lower_mark_eV": -7.8, "upper_mark_eV": -0.7}, "Pb 6p": {"electrons_per_atom": 1.3, "centre_eV": -2.6, "lower_mark_eV": -4.7, "upper_mark_eV": -0.7}, "Hg 5d": {"electrons_per_atom": 10.0, "centre_eV": -5.86, "lower_mark_eV": -6.0, "upper_mark_eV": -5.7}, "O 2p": {"electrons_per_atom": 4.9, "centre_eV": -2.3, "lower_mark_eV": -5.7, "upper_mark_eV": -0.6}}, "shares_within_0.3_eV_of_the_valence_band_top_percent": {"O 2p": 54, "Pb 6s": 21, "Pb 6p": 12, "the rest": 14}, "shares_within_0.3_eV_of_the_conduction_band_bottom_percent": {"Pb 6p": 56, "O 2p": 14, "Pb 6s": 3, "the rest": 27}, "shares_of_the_highest_filled_state_percent": {"O 2p": 57, "Pb 6s": 22, "Pb 6p": 9, "the rest": 12}, "shares_of_the_lowest_empty_state_percent": {"Pb 6p": 69, "O 2p": 6, "Pb 6s": 1, "the rest": 23}}, "ground_state": {"method": "r²SCAN+rVV10", "program": "our DFT code", "energy_above_hull_meV_per_atom": 96, "magnetic_order": "none"}, "notes_on_the_results": {"notes": ["The remaining notes are on the crystal's structure and ground state.", "The crystal's strongest bonds, judged by their lengths, formed layers before its relaxation, and now form a three-dimensional network."]}, "run_times": {"this_property": ["Our DFT code, r²SCAN+rVV10 single point with density of states (14 atoms, 5×5×5 k-mesh, 10×10×10 k-mesh for the density of states): 47 s on 16 vCPUs (Intel Xeon)."]}}